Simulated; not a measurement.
{"formula": "C9H7NO2", "space_group": "P2_1", "property": "band gap", "method": {"name": "HSE06, without phonons or spin–orbit coupling, but for the values that name the coupling", "program": "dft", "known_error": ""}, "notes": ["HSE06's band edges were sought on its k-mesh, at points where the ground state's bands lie at or near their edges, and where its own levels pointed to a narrower gap. So a place that symmetry doesn't fix is usually taken from those bands, and is only rough.", "Coordinates of k are in the reciprocal axes of the conventional cell."], "caution": "The crystal's structure or ground state is in some doubt; see the notes after the results.", "structure": {"cell": {"a": 3.738, "b": 7.856, "c": 12.067, "beta": 96}, "sites": [["C", "2a", -0.0073, 0, 0.2151], ["C", "2a", -0.0139, 0.101, 0.3103], ["C", "2a", 0.1402, 0.5368, 0.5934], ["C", "2a", 0.1308, 0.3348, 0.7789], ["C", "2a", 0.1673, 0.1985, 0.8641], ["C", "2a", 0.2669, 0.37, 0.5884], ["C", "2a", 0.26, 0.2713, 0.6827], ["C", "2a", 0.3918, 0.0955, 0.7062], ["C", "2a", 0.445, 0.9102, 0.8774], ["H", "2a", 0.0874, 0.0487, 0.1392], ["H", "2a", 0.0812, 0.2316, 0.3102], ["H", "2a", 0.1447, 0.6172, 0.5207], ["H", "2a", 0.2239, 0.8512, 0.9152], ["H", "2a", 0.3715, 0.3232, 0.5138], ["H", "2a", 0.3454, 0.4443, 0.0567], ["H", "2a", 0.4485, 0.3216, 0.1801], ["O", "2a", 0.0812, 0.1979, 0.9586], ["O", "2a", 0.462, 0.4982, 0.3531], ["N", "2a", 0.3254, 0.0609, 0.8155]], "relaxed_in": "r²SCAN+rVV10", "starting_structure": "a measured one from the Crystallography Open Database"}, "values": {"band_gap_eV": 3.67, "gap_type": "direct", "valence_top_at": "near k = (0, 0.34, 0.41)", "conduction_bottom_at": "near k = (0, 0.34, 0.41)", "least_direct_gap_eV": 3.67, "band_gap_with_spin_orbit_eV": 3.67}, "ground_state": {"method": "r²SCAN+rVV10", "program": "dft", "energy_above_hull_meV_per_atom": 189, "band_gap_eV": 2.88, "magnetic_order": "none"}, "notes_on_the_results": {"notes": ["The conduction bands are as low at the zone-boundary point k = (0, 0.5, 0), to within 0.01 eV.", "Spin–orbit coupling doesn't change the gap in r²SCAN on this structure, and so is taken not to change HSE06's.", "The remaining notes are on the crystal's structure and ground state.", "Its volume ends 11% smaller and its cell's a ends 7% shorter than in the measured structure from which it began. The calculation leaves out thermal and zero-point expansion."]}, "run_times": {"this_property": ["HSE06 single point with band energies (38 atoms, 24 k-points, bands at 5 k-points): 35 s on 16 vCPUs (Intel Xeon).", "r²SCAN single point (38 atoms, 24 k-points): 25 s on 4 vCPUs (Intel Xeon).", "r²SCAN single point (38 atoms, 120 k-points): 25 s on 16 vCPUs (Intel Xeon).", "r²SCAN single point with band energies, 2 runs (38 atoms, 24 k-points): 19 s (bands at 89 k-points) and 23 s (bands at 21 k-points) on 16 vCPUs (Intel Xeon).", "r²SCAN+SOC single point with band energies (38 atoms, 24 k-points, with a search for the band edges over many further k-points): 98 s on 16 vCPUs (Intel Xeon).", "Together these used 55 vCPU-minutes.", "Of these, the runs added for a study of the band edges with spin–orbit coupling (methods run: r²SCAN, r²SCAN+SOC) used 46 vCPU-minutes.", "A calculation may also rest on runs that weren't added for it."]}}